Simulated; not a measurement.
{"reaction": "[TiO(HPO₄)(H₂O)₄] + H₃PO₄ ⇌ [TiO(H₂PO₄)₂(H₂O)₃] + H₂O", "what": "Exchange of hydroxide, oxide or water for H₃PO₄, to give Ti(IV) with 2 × phosphate, at a net charge of 0", "ligand": {"name": "phosphate", "as_a_neutral_molecule": "H₃PO₄", "SMILES_without_its_movable_protons,_and_with_its_donors_numbered": "[O-:1]P([O-:2])([O-:3])=[O:4]"}, "about": "An equilibrium in water at 25 °C and infinite dilution, of the sort that decides what wet etches, cleans and polishes dissolve and keep in solution. A complex here has one central atom, and is given in its lowest form found, with whatever number of bound waters that has. Ions and ligands are crossed to fill series, so many of these species would really precipitate, polymerise or react further, or form too slowly to be seen, and none of that is considered.", "series": ["Exchange of hydroxide, oxide or water for H₃PO₄, to give M(IV) with 2 × phosphate, at a net charge of 0", "Exchange of hydroxide, oxide or water for L, with a charge of 0, to give Ti(IV) with 2 × L, at a net charge of 0", "Exchange of hydroxide, oxide or water for H₃PO₄, to give Ti(IV) with n × phosphate, at a net charge of 0", "Exchange of hydroxide, oxide or water for H₃PO₄, to give Ti(IV) with 2 × phosphate, at a net charge of q"], "method": {"solvent": "There are two models of the water, both inside a continuum. The fuller one gives each solute 12 explicit outer waters, beyond any that are bound to its centre. The other has no outer waters. The continuum has no hydrogen bonds, and hydrates small or highly charged ions too weakly, so without outer waters a reaction that neutralises charge is often too favourable by many powers of ten.", "structures": "The learned potential OrbMol-v2, with a cheap continuum and corrections from DFT, searched the number of bound waters, the donors, the protons' places, the shape and the conformation. The lowest forms were then relaxed in B3LYP-D4 by PySCF, in C-PCM water with SMD's radii, with def2-SVP on H to F, def2-TZVP on heavier atoms (less the main groups' f functions), and diffuse functions on N, chalcogens and halogens. They were ranked by their free energy in ωB97M-V, the main method, less 8 kJ/mol for each bound water, which is our estimate of its gain from outer waters. The lowest was given outer waters, as were any close second and any likely form with one or two more bound waters, which may last only among outer ones. The lowest of those was then taken, by that method and the potential's vibrations, or by DFT's own where those were in doubt. It's used in every method. The model with no outer waters uses the form from which that cluster was begun, which needn't be its own lowest. Except under its clusters, a species is described below as it is with no outer waters.", "outer_waters": "The learned potential searched about 250 arrangements of the outer waters on that form, and B3LYP-D4 relaxed the whole of the likeliest cluster in which the solute keeps its protons and ligands. Its vibrations are from one-sided differences of DFT's forces, less the potential's estimate of their anharmonic error. A solute X has the chemical potential of X(H₂O)₁₂, less that of (H₂O)₁₂ at a twelfth of the liquid's concentration. One minimum so stands for the liquid's many arrangements. Bound waters may come off as it relaxes, which leaves more than 12 outer ones, and those further ones are subtracted at water's own chemical potential. The solute's conformation isn't searched again among the waters, so it may keep an inner hydrogen bond that they would really open. A free ligand, or an ion with only water's ligands, usually has the mean of two or three independent searches. Any CCSD(T) value with outer waters is ωB97M-V's, plus what CCSD(T) changes in the reaction without them, in which each proton is for this counted as H₃O⁺ less H₂O. There is none if a species has another form among the waters.", "free_energies": "All methods share the terms for nuclear motion: a rigid rotor with B3LYP-D4's unscaled harmonic vibrations, from differences of its forces, with Grimme's free-rotor entropy for modes under about 100 cm⁻¹. Small imaginary wavenumbers, which waters' nearly free turns often give, count as real. The terms include the spin's multiplicity and the symmetry number, which for a complex and its clusters is that of its donors on the nearest ideal polyhedron, halved if it's chiral and its ligand isn't. A linear complex has the whole molecule's, if that is larger. Other forms, conformers and orbital degeneracy aren't counted. Solutes are at 1 mol/L, and water is the pure liquid.", "stand_ins": "So it searched again, with a closed-shell element standing in for the centre, for the outer waters of [TiO(HPO₄)(H₂O)₄], and for the outer waters of [TiO(H₂PO₄)₂(H₂O)₃]. DFT relaxed both results with the real element, and the second was taken if it was clearly lower or a new form.", "energies": "Final energies are single points by PySCF, in the def2-TZVPD basis with density fitting, in SMD's continuum of water at 25 °C, with SMD18's radii for Br and I and at least 2 Å for each metal. Elements past Kr have def2's scalar-relativistic core potentials, and there is no other relativity, no spin–orbit coupling and no counterpoise correction. The second continuum is C-PCM, with 1.2 times the van der Waals radii (1.32 Å for H, and at least 2.4 Å for metals) and no surface tensions. The values in a vacuum are on the same structures. There most ions with two or more negative charges don't bind their last electrons, which only the basis holds in. ωB97M-V was repeated in def2-QZVPPD, as a check of the basis. Psi4 repeated ωB97M-V as a second code, with PCMSolver's IEF-PCM on the same spheres, in the median of five tilings. It began from PySCF's orbitals in a small basis, and took from PySCF SMD's surface tensions and any core potentials' integrals.", "water": "With outer waters, a water molecule's chemical potential is the step from (H₂O)₁₂ to (H₂O)₁₃, by the means of about 16 searches of each. Without them, it's that of one molecule in the continuum, at 55.34 mol/L.", "properties": "Charges, spins and Wiberg's bond orders are of ωB97M-V's orbitals in SMD, in intrinsic atomic orbitals that are built on the free atoms' Hartree–Fock orbitals. The frontier levels are that calculation's too, where the lowest empty one is often a diffuse state, and the dipole is about the centre of mass.", "tests": "Of 464 species that were searched again with twice the starts, 13 came out over 14 kJ/mol lower with outer waters, which is 2.5 powers of ten in a constant, and 13 as much higher. The largest fall was 25 kJ/mol. Of 925 searches of outer waters on ions that had several, 1 ended over 25 kJ/mol above their middle one, or the lower of two. Such a stray is left out, but wouldn't be noticed in a complex with a ligand, which nearly always has only one. In 189 reactions with no outer waters, ωB97M-V/def2-QZVPPD was 2.9 kJ/mol from the main method on average (4.2% of their free energies' mean size). In 189 reactions with no outer waters, ωB97M-V by Psi4 was 0.9 kJ/mol from the main method on average (1.3% of their free energies' mean size).", "runs": "The runs below include those on rival forms, whose warnings needn't apply to the forms that are used."}, "results": [{"model": "with 12 outer waters", "equation": "[TiO(HPO₄)(H₂O)₄] + H₃PO₄ ⇌ [TiO(H₂PO₄)₂(H₂O)₃] + H₂O", "known_error": "We found too few measured constants of this sort to check it. As a rough guide, this is the check of our binding constants. Against 553 binding constants that were measured, or follow from measured constants, ωB97M-V's values with 12 outer waters were 2.5 powers of ten off on average (50% of their mean size), with a mean error of +1.8.", "scatter": "Independent searches of one solute's outer waters scatter by about 6 kJ/mol, which here is a standard deviation of about 1.5 in the value.", "log₁₀ K of exchange": {"ωB97M-V": 5.2, "PBE0-D3(BJ)": 2.7, "r²SCAN-D4": 2.0}, "agreement": "The 3 methods agree in sign, and span 3.2, or 62% of ωB97M-V's value. They share the structures and the model of the water, whose errors aren't in that spread."}, {"model": "with no outer waters", "equation": "[TiO(HPO₄)(H₂O)₄] + H₃PO₄ ⇌ [TiO(H₂PO₄)₂(H₂O)₃] + H₂O", "known_error": "We found too few measured constants of this sort to check it. As a rough guide, this is the check of our binding constants. Against 553 binding constants that were measured, or follow from measured constants, ωB97M-V's values with no outer waters were 9.3 powers of ten off on average (185% of their mean size), with a mean error of +9.3.", "log₁₀ K of exchange": {"ωB97M-V": 9.6, "PBE0-D3(BJ)": 9.7, "r²SCAN-D4": 9.2, "LC-ωPBE-D3(BJ)": 10.0}, "agreement": "The 4 methods agree in sign, and span 0.8, or 8% of ωB97M-V's value. They share the structures and the model of the water, whose errors aren't in that spread.", "in_another_continuum": {"ωB97M-V in C-PCM": 12.3}, "repeats": {"ωB97M-V": 9.64, "ωB97M-V/def2-QZVPPD": 9.62, "ωB97M-V by Psi4": 9.46}}], "free_energy's_parts_kJ_per_mol": {"ωB97M-V energy in a vacuum": -249.5, "ωB97M-V SMD solvation": 167.2, "B3LYP-D4 nuclear motion, with spin and symmetry": 27.3, "total with no outer waters": -55.0, "ωB97M-V change to the model with outer waters": 25.3, "total with 12 outer waters": -29.7}, "species": [{"species": "[TiO(HPO₄)(H₂O)₄]", "spin": "singlet", "coordination_number": 6, "shape": "distorted octahedral", "opposite_each_other": ["H₂O and H₂O", "H₂O and O", "H₂O and phosphoryl O of HPO₄"], "bonds_to_the_centre": [{"donor": "phosphoryl O of HPO₄", "B3LYP-D4_lengths_Å": [1.913], "ωB97M-V_bond_orders": [0.69]}, {"donor": "O", "B3LYP-D4_lengths_Å": [1.639], "ωB97M-V_bond_orders": [1.97]}, {"donor": "H₂O", "B3LYP-D4_lengths_Å": [2.093, 2.096, 2.125, 2.358], "ωB97M-V_bond_orders": [0.38, 0.37, 0.33, 0.17]}], "ωB97M-V_charges_e": {"Ti": 1.41, "HPO₄": -1.36, "H₂O, on average": 0.15, "O": -0.64}, "the_ligands'_movable_protons_are_on": {"phosphoryl O": 1}, "most_positive_proton": {"on": "O", "ωB97M-V_charge_e": 0.451, "B3LYP-D4_bond_length_Å": 0.971}, "ωB97M-V_levels_eV": {"highest filled": -10.269, "lowest empty": 0.447}, "ωB97M-V_dipole_D": 26.6, "ωB97M-V_SMD_solvation_energy_kJ_per_mol": -329.8, "B3LYP-D4_zero_point_energy_kJ_per_mol": 342.1, "symmetry_number": 1, "searched": {"relaxations by the learned potential": 660, "constitutions ranked by DFT": 94, "forms that DFT began to relax": 20}, "other_forms": [{"form": "[Ti(H₂PO₄)(OH)₃(H₂O)₂]", "spin": "singlet", "shape": "octahedral", "donors": {"phosphoryl O of H₂PO₄": 1, "H₂O": 2, "OH": 3}, "the_ligands'_movable_protons_are_on": {"phosphoryl O": 2}, "free_energy_above_it_with_no_outer_waters_kJ_per_mol": {"ωB97M-V": -3.3, "PBE0-D3(BJ)": -6.4, "r²SCAN-D4": -12.5, "LC-ωPBE-D3(BJ)": 3.4}}, {"form": "[Ti(HPO₄)(OH)₂(H₂O)₂]", "spin": "singlet", "shape": "octahedral", "donors": {"phosphoryl O of HPO₄": 2, "H₂O": 2, "OH": 2}, "the_ligands'_movable_protons_are_on": {"phosphoryl O": 1}, "free_energy_above_it_with_no_outer_waters_kJ_per_mol": {"ωB97M-V": -9.3, "PBE0-D3(BJ)": -11.1, "r²SCAN-D4": -14.0, "LC-ωPBE-D3(BJ)": -5.8}}], "forms_compared_with_outer_waters": {"about": "Each is from its own search, and as DFT left it. Their free energies are by ωB97M-V and the learned potential's vibrations, and are unsure by about 10 kJ/mol. ", "forms": [{"form": "[TiO(HPO₄)(H₂O)₄]", "spin": "singlet", "shape": "octahedral", "donors": {"phosphoryl O of HPO₄": 1, "H₂O": 4, "O": 1}, "the_ligands'_movable_protons_are_on": {"phosphoryl O": 1}, "free_energy_kJ_per_mol": 0}, {"form": "[Ti(H₂PO₄)(OH)₃(H₂O)₂]", "spin": "singlet", "shape": "octahedral", "donors": {"phosphoryl O of H₂PO₄": 1, "H₂O": 2, "OH": 3}, "the_ligands'_movable_protons_are_on": {"phosphoryl O": 2}, "free_energy_kJ_per_mol": 15}]}, "its_clusters_with_outer_waters": [{"hydrogen_bonds_given_to_the_outer_waters": 7, "hydrogen_bonds_taken_from_them": 6, "ωB97M-V_charge_on_them_e": 0.17, "B3LYP-D4_bonds_to_the_centre_Å": {"phosphoryl O of HPO₄": [1.932], "O": [1.644], "H₂O": [2.04, 2.098, 2.1, 2.752]}, "ωB97M-V_chemical_potential_less_that_with_no_outer_waters_kJ_per_mol": -39.6}]}, {"species": "H₃PO₄", "spin": "singlet", "the_ligands'_movable_protons_are_on": {"phosphoryl O": 3}, "most_positive_proton": {"on": "O", "ωB97M-V_charge_e": 0.447, "B3LYP-D4_bond_length_Å": 0.974}, "ωB97M-V_most_negative_donor's_charge_e": -1.07, "ωB97M-V_levels_eV": {"highest filled": -11.411, "lowest empty": 0.732}, "ωB97M-V_dipole_D": 5.22, "ωB97M-V_SMD_solvation_energy_kJ_per_mol": -77.8, "B3LYP-D4_zero_point_energy_kJ_per_mol": 125.3, "symmetry_number": 1, "searched": {"relaxations by the learned potential": 176, "constitutions ranked by DFT": 1, "forms that DFT began to relax": 5}, "its_clusters_with_outer_waters": [{"hydrogen_bonds_given_to_the_outer_waters": 3, "hydrogen_bonds_taken_from_them": 3, "ωB97M-V_charge_on_them_e": 0.23, "ωB97M-V_chemical_potential_less_that_with_no_outer_waters_kJ_per_mol": -22.8}, {"hydrogen_bonds_given_to_the_outer_waters": 3, "hydrogen_bonds_taken_from_them": 5, "ωB97M-V_charge_on_them_e": 0.2, "ωB97M-V_chemical_potential_less_that_with_no_outer_waters_kJ_per_mol": -31.6}, {"hydrogen_bonds_given_to_the_outer_waters": 3, "hydrogen_bonds_taken_from_them": 4, "ωB97M-V_charge_on_them_e": 0.23, "ωB97M-V_chemical_potential_less_that_with_no_outer_waters_kJ_per_mol": -32.0}]}, {"species": "[TiO(H₂PO₄)₂(H₂O)₃]", "spin": "singlet", "coordination_number": 6, "shape": "distorted octahedral", "opposite_each_other": ["H₂O and O", "H₂O and phosphoryl O of H₂PO₄", "H₂O and phosphoryl O of H₂PO₄"], "bonds_to_the_centre": [{"donor": "phosphoryl O of H₂PO₄", "B3LYP-D4_lengths_Å": [1.958, 1.98], "ωB97M-V_bond_orders": [0.58, 0.53]}, {"donor": "O", "B3LYP-D4_lengths_Å": [1.636], "ωB97M-V_bond_orders": [1.98]}, {"donor": "H₂O", "B3LYP-D4_lengths_Å": [2.101, 2.147, 2.408], "ωB97M-V_bond_orders": [0.36, 0.32, 0.15]}], "ωB97M-V_charges_e": {"Ti": 1.4, "H₂PO₄, on average": -0.58, "H₂O, on average": 0.13, "O": -0.63}, "the_ligands'_movable_protons_are_on": {"phosphoryl O": 4}, "most_positive_proton": {"on": "O", "ωB97M-V_charge_e": 0.45, "B3LYP-D4_bond_length_Å": 0.971}, "ωB97M-V_levels_eV": {"highest filled": -10.967, "lowest empty": 0.437}, "ωB97M-V_dipole_D": 12.15, "ωB97M-V_SMD_solvation_energy_kJ_per_mol": -209.5, "B3LYP-D4_zero_point_energy_kJ_per_mol": 411.7, "symmetry_number": 1, "searched": {"relaxations by the learned potential": 308, "constitutions ranked by DFT": 32, "forms that DFT began to relax": 9}, "other_forms": [{"form": "[Ti(HPO₄)(H₂PO₄)(OH)(H₂O)₂]", "spin": "singlet", "shape": "octahedral", "donors": {"phosphoryl O of H₂PO₄": 1, "phosphoryl O of HPO₄": 2, "OH": 1, "H₂O": 2}, "the_ligands'_movable_protons_are_on": {"phosphoryl O": 3}, "free_energy_above_it_with_no_outer_waters_kJ_per_mol": {"ωB97M-V": 20.1, "PBE0-D3(BJ)": 13.3, "r²SCAN-D4": 9.3, "LC-ωPBE-D3(BJ)": 21.0}}], "B3LYP-D4_harmonic_wavenumbers_cm⁻¹": "17 50 80 89 117 126 135 146 157 168 179 189 196 210 223 232 245 254 258 282 303 315 322 341 362 375 384 391 399 407 431 476 487 492 493 536 556 576 599 640 698 813 839 861 890 929 937 966 996 1002 1015 1034 1084 1165 1179 1234 1547 1592 1600 2820 3413 3660 3738 3739 3741 3744 3749 3781 3822", "B3LYP-D4_atoms_Å": "Ti 0.000 0.000 0.000; O 1.200 -1.083 1.106; P 1.156 -1.577 2.563; O 2.649 -1.736 3.091; O 0.452 -0.637 3.483; O 0.550 -3.027 2.556; O -0.702 -1.590 -0.948; P -1.137 -3.010 -0.629; O -1.365 -3.674 -2.053; O -0.253 -3.845 0.235; O -2.582 -2.824 0.039; O -1.626 1.194 -0.588; O 1.007 0.647 -1.116; O 0.264 1.404 1.602; O -1.806 -0.501 1.512; H 3.189 -2.391 2.616; H 0.227 -3.358 1.649; H -1.473 -4.641 -2.040; H -2.945 -3.626 0.454; H -2.371 1.306 0.026; H -1.494 2.033 -1.057; H -0.406 2.101 1.694; H 0.300 0.925 2.466; H -2.295 -1.314 1.286; H -1.504 -0.609 2.431", "its_clusters_with_outer_waters": [{"hydrogen_bonds_given_to_the_outer_waters": 8, "hydrogen_bonds_taken_from_them": 6, "ωB97M-V_charge_on_them_e": 0.38, "B3LYP-D4_bonds_to_the_centre_Å": {"phosphoryl O of H₂PO₄": [1.949, 1.997], "O": [1.655], "H₂O": [2.051, 2.134, 2.287]}, "ωB97M-V_chemical_potential_less_that_with_no_outer_waters_kJ_per_mol": -52.0}], "the_first_cluster's_B3LYP-D4_atoms_Å": "Ti 0.000 0.000 0.000; O 1.079 -0.910 1.344; P 1.162 -1.529 2.743; O 2.595 -2.195 2.846; O 0.948 -0.619 3.901; O 0.112 -2.722 2.790; O -0.871 -1.657 -0.695; P -0.908 -3.186 -0.592; O -0.591 -3.809 -1.995; O 0.029 -3.769 0.427; O -2.407 -3.621 -0.328; O -1.395 1.230 -0.862; O 1.129 0.209 -1.192; O 0.423 1.752 1.143; O -1.736 -0.262 1.465; H 2.775 -2.807 2.064; H 0.021 -3.190 1.894; H -1.255 -3.557 -2.735; H -2.885 -3.292 0.504; H -2.194 1.601 -0.400; H -1.411 1.505 -1.816; H -0.352 2.177 1.633; H 1.119 1.621 1.806; H -2.642 -0.312 1.098; H -1.812 0.096 2.365; O 2.777 -3.723 0.688; H 1.814 -3.801 0.481; H 3.080 -4.630 0.843; O -4.326 -0.499 0.317; H -4.334 -1.353 0.804; H -4.041 -0.716 -0.598; O -1.610 2.783 2.461; H -2.366 2.586 1.866; H -1.647 2.095 3.161; O -3.527 2.132 0.506; H -4.008 1.275 0.545; H -4.136 2.769 0.102; O -1.503 0.522 4.168; H -0.578 0.160 4.175; H -1.716 0.755 5.084; O -2.404 -3.200 -3.742; H -3.064 -3.856 -3.416; H -2.721 -2.348 -3.362; O 0.263 -0.374 -3.807; H -0.389 0.351 -3.854; H 0.640 -0.261 -2.908; O -2.407 -2.276 3.923; H -2.332 -1.314 4.079; H -1.515 -2.511 3.590; O -1.483 1.879 -3.465; H -1.079 2.728 -3.705; H -2.379 1.911 -3.839; O -3.144 -0.969 -2.234; H -3.102 -0.107 -2.674; H -2.298 -1.040 -1.742; O -3.823 -2.836 1.706; H -4.476 -3.512 1.942; H -3.333 -2.615 2.549; O -3.956 -4.966 -2.271; H -4.890 -4.735 -2.158; H -3.499 -4.556 -1.507"}], "run_times": ["a search by a learned potential (OrbMol-v2, with a cheap continuum), with single points by B3LYP-D4 in C-PCM water in PySCF (20 atoms): 379 s on 16 vCPUs (AMD EPYC).", "relaxation of the likeliest forms by B3LYP-D4 in C-PCM water, in PySCF, 3 runs (20 atoms): 341 to 873 s each on 8 vCPUs (AMD EPYC).", "a search by a learned potential (OrbMol-v2, with a cheap continuum), with single points and forces by B3LYP-D4 in C-PCM water in PySCF, 3 runs (23 to 28 atoms): 327 to 887 s each on 16 vCPUs (AMD EPYC).", "a search by a learned potential (OrbMol-v2, with a cheap continuum), with single points by B3LYP-D4 in C-PCM water in PySCF, 2 runs (3 to 8 atoms): 18 to 64 s each on 8 vCPUs (AMD EPYC).", "relaxation of the likeliest forms by B3LYP-D4 in C-PCM water, in PySCF, 2 runs (3 to 8 atoms): 17 to 136 s each on 4 vCPUs (AMD EPYC).", "vibrations by B3LYP-D4 in C-PCM water, in PySCF, 2 runs (3 to 8 atoms): 5 to 113 s each on 4 vCPUs (AMD EPYC).", "def2-TZVPD single points in PySCF, in four functionals in SMD water, and in ωB97M-V also in C-PCM and a vacuum, 16 runs (3 to 20 atoms): 11 to 1,142 s each on 4 vCPUs (AMD EPYC, Intel Xeon).", "vibrations by B3LYP-D4 in C-PCM water, in PySCF, 5 runs (17 to 25 atoms): 330 to 1,284 s each on 16 vCPUs (AMD EPYC).", "a search for forms with more bound waters by a learned potential (OrbMol-v2, with a cheap continuum), with single points by B3LYP-D4 in C-PCM water in PySCF, 2 runs (23 to 28 atoms): 78 to 100 s each on 8 vCPUs (AMD EPYC).", "a search of outer waters by a learned potential (OrbMol-v2, with a cheap continuum), 6 runs (44 to 61 atoms): 655 to 1,733 s each on 32 vCPUs (AMD EPYC).", "relaxation with outer waters by B3LYP-D4 in C-PCM water, in PySCF, 7 runs (44 to 56 atoms): 554 to 1,239 s each on 16 vCPUs (AMD EPYC, Intel Xeon).", "a search of outer waters by a learned potential (OrbMol-v2, with a cheap continuum), with a closed-shell stand-in for the centre, 3 runs (56 to 61 atoms): 1,036 to 2,385 s each on 32 vCPUs (AMD EPYC, Intel Xeon).", "def2-TZVPD single points in PySCF, in three functionals in SMD water, 3 runs (56 to 61 atoms): 1,019 to 1,775 s each on 32 vCPUs (AMD EPYC, Intel Xeon).", "vibrations with outer waters by B3LYP-D4 in C-PCM water, in PySCF, 10 runs (44 to 61 atoms): 1,465 to 3,794 s each on 32 vCPUs (AMD EPYC, Intel Xeon).", "def2-TZVPD single points in PySCF, in three functionals in SMD water, 3 runs (44 atoms): 518 to 603 s each on 16 vCPUs (Intel Xeon).", "relaxation of the likeliest forms by B3LYP-D4 in C-PCM water, in PySCF (25 atoms): 871 s on 16 vCPUs (Intel Xeon).", "def2-TZVPD single points in PySCF, in four functionals in SMD water, and in ωB97M-V also in C-PCM and a vacuum, 4 runs (22 to 25 atoms): 606 to 850 s each on 8 vCPUs (AMD EPYC).", "relaxation with outer waters by B3LYP-D4 in C-PCM water, in PySCF, 2 runs (61 atoms): 1,362 to 1,570 s each on 32 vCPUs (AMD EPYC).", "ωB97M-V/def2-QZVPPD single point in SMD water, in PySCF (20 atoms): 351 s on 8 vCPUs (AMD EPYC).", "ωB97M-V/def2-QZVPPD single point in SMD water, in PySCF, 2 runs (3 to 8 atoms): 8 to 34 s each on 4 vCPUs (AMD EPYC).", "ωB97M-V/def2-QZVPPD single point in SMD water, in PySCF (25 atoms): 460 s on 16 vCPUs (AMD EPYC)."]}